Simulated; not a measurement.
{"formula": "Cd2TeSe", "space_group": "P-4m2", "property": "thermal expansion", "method": {"name": "the quasi-harmonic approximation to first order (Grüneisen's relation), by finite displacements in r²SCAN+rVV10", "program": "The DFT code for the forces and stresses, with our own scripts for the phonons and their sums", "known_error": "In our test of r²SCAN on 31 insulators without moments, mostly simple and all bonded in three dimensions, the mean coefficient near 300 K was typically 9% from the measured one, and nine in ten were within 20%, while the seven whose axes were compared, all uniaxial, were typically 1 × 10⁻⁶/K off along an axis and 4 at worst, which a crystal that expands more may exceed."}, "notes": ["The phonons are frozen waves at 12 special wavevectors, in supercells of up to 32 atoms, with the crystal pulled and pushed by up to 0.8%.", "The modes and the stiffness are kept as at 0 K, so above 300 K a real crystal's coefficient usually rises further than these do.", "The full quasi-harmonic approximation, which lets the crystal soften as it swells and here, as a simplification, takes each frequency as a straight line in the strain, tends to overshoot in insulators.", "The listed modes are at the volume of 0 K, and their Grüneisen parameters are for pressure from all sides. A single mode's is less sure than a group's, above all at a low frequency.", "Left out are defects, melting and other changes of phase, and any anharmonicity beyond the modes' shift with strain.", "A mean coefficient is over the directions, and at one temperature unless a range is named. The bulk moduli are Reuss's bound. Those at 0 and 300 K are the static lattice's at those temperatures' volumes, so they have only the softening that comes from swelling. The modes are grouped by frequency, and their Grüneisen parameters are weighted by heat capacity. Those, the thermal pressures and any compliances are at the volume of 0 K with zero-point motion, and the mean coefficient is the thermal pressure over three times the modulus there.", "Wavevectors q are in the reciprocal axes of the conventional cell.", "The values leave out spin–orbit coupling.", "The remaining notes are on the crystal's structure and ground state.", "Without spin–orbit coupling, a narrow gap in r²SCAN+rVV10 of a compound of Sb, Te, Hg or Tl can be too wide as well as too narrow.", "With spin–orbit coupling a gap in r²SCAN+rVV10 is usually too narrow, so it needn't be nearer the real one than the gap without."], "values": {"mean_linear_expansion_at_300_K_1e-6_per_K": 3.9, "expansion_by_axis_at_300_K_1e-6_per_K": {"a": 4.9, "b": 4.9, "c": 1.9}, "thermal_pressure_by_axis_at_300_K_MPa_per_K": {"a": 0.57, "b": 0.57, "c": 0.52}, "compliances_at_0_K_per_TPa": {"S11 + S12": 25.5, "S13": -18.8, "S33": 45.3}, "mean_linear_expansion_by_temperature_1e-6_per_K": {"100 K": 1.3, "200 K": 3.4, "300 K": 3.9, "400 K": 4.1, "500 K": 4.2, "700 K": 4.3, "1000 K": 4.3, "1300 K": 4.3}, "mean_linear_expansion_from_300_to_1000_K_1e-6_per_K": 4.2, "fully_quasi_harmonic_expansion_at_300_K_1e-6_per_K": 4.1, "mean_gruneisen_parameter_at_300_K": 0.43, "mean_frequency_by_third_of_the_modes_cm-1": {"lowest": 39, "middle": 126, "highest": 169}, "gruneisen_parameter_by_third_of_the_modes": {"lowest": -1.8, "middle": 1.4, "highest": 1.8}, "part_of_mean_expansion_by_third_of_the_modes_1e-6_per_K": {"lowest": -5.5, "middle": 4.1, "highest": 5.3}, "thermal_pressure_at_300_K_MPa_per_K": 0.56, "zero_point_swelling_percent_of_volume": 0.28, "volume_at_300_K_Å3_per_atom": 31.52, "density_at_300_K_g_per_cm3": 5.68, "static_bulk_modulus_GPa": 48, "bulk_modulus_at_0_K_GPa": 47, "bulk_modulus_at_300_K_GPa": 47, "heat_capacity_at_constant_pressure_at_300_K_J_per_K_mol_atoms": 24.3, "specific_heat_at_300_K_J_per_g_K": 0.225, "calculated_wavevectors": [{"at": "q = (1/8, 0, 1/8)", "percent_of_zone": 6.2, "modes_as_cm-1_and_gruneisen_parameter": [[15, -1.5], [15, -1.4], [36, -3.4], [40, 0.1], [44, -1.2], [124, 1.2], [145, 1.6], [147, 1.7], [155, 1.6], [167, 1.7], [169, 2.2], [188, 1.47]]}, {"at": "q = (1/8, 0, 3/8)", "percent_of_zone": 6.2, "modes_as_cm-1_and_gruneisen_parameter": [[28, -2.4], [31, -1.1], [37, -2.0], [42, -1.4], [68, 1.2], [99, 1.3], [148, 1.8], [149, 1.8], [160, 1.6], [168, 2.1], [171, 1.76], [183, 1.3]]}, {"at": "q = (3/8, 0, 1/8)", "percent_of_zone": 6.2, "modes_as_cm-1_and_gruneisen_parameter": [[28, -2.2], [36, -2.4], [39, -1.1], [53, -0.8], [87, 1.0], [113, 1.1], [147, 1.6], [148, 1.8], [155, 1.7], [168, 2.2], [171, 1.64], [183, 1.64]]}, {"at": "q = (3/8, 0, 3/8)", "percent_of_zone": 6.2, "modes_as_cm-1_and_gruneisen_parameter": [[28, -3.3], [28, -3.2], [33, -2.7], [41, -1.3], [103, 0.8], [112, 0.8], [148, 1.8], [150, 1.8], [155, 1.7], [168, 2.2], [169, 1.7], [177, 1.75]]}, {"at": "q = (1/4, 1/8, 1/8)", "percent_of_zone": 12.5, "modes_as_cm-1_and_gruneisen_parameter": [[29, -1.8], [31, -0.9], [42, -1.9], [52, -1.1], [70, 1.1], [119, 1.2], [143, 1.6], [150, 1.8], [156, 1.7], [163, 1.8], [175, 1.91], [186, 1.56]]}, {"at": "q = (1/4, 1/8, 3/8)", "percent_of_zone": 12.5, "modes_as_cm-1_and_gruneisen_parameter": [[28, -2.2], [36, -2.0], [40, -1.0], [48, -0.9], [86, 1.0], [104, 1.1], [148, 1.7], [151, 1.8], [155, 1.8], [166, 1.8], [175, 1.84], [180, 1.64]]}, {"at": "q = (1/2, 1/8, 1/8)", "percent_of_zone": 6.2, "modes_as_cm-1_and_gruneisen_parameter": [[36, -2.1], [38, -1.8], [46, -1.1], [50, -0.8], [103, 1.2], [105, 1.1], [149, 1.7], [152, 1.8], [154, 1.5], [167, 2.0], [175, 1.86], [179, 1.64]]}, {"at": "q = (1/2, 1/8, 3/8)", "percent_of_zone": 6.2, "modes_as_cm-1_and_gruneisen_parameter": [[32, -3.2], [32, -2.9], [40, -1.4], [42, -1.2], [108, 0.9], [113, 0.8], [149, 1.8], [151, 1.8], [153, 1.7], [167, 1.9], [173, 1.98], [174, 1.77]]}, {"at": "q = (3/8, 1/4, 1/8)", "percent_of_zone": 12.5, "modes_as_cm-1_and_gruneisen_parameter": [[35, -2.6], [40, -1.9], [43, -1.6], [52, -1.1], [99, 1.3], [120, 1.2], [143, 1.5], [153, 1.9], [155, 1.6], [165, 1.9], [177, 1.87], [179, 1.71]]}, {"at": "q = (3/8, 1/4, 3/8)", "percent_of_zone": 12.5, "modes_as_cm-1_and_gruneisen_parameter": [[35, -2.6], [37, -2.1], [48, -0.9], [53, -0.8], [103, 1.1], [114, 1.1], [147, 1.6], [151, 1.6], [153, 1.9], [166, 1.8], [176, 1.77], [178, 1.93]]}, {"at": "q = (1/2, 3/8, 1/8)", "percent_of_zone": 6.2, "modes_as_cm-1_and_gruneisen_parameter": [[36, -3.6], [36, -3.5], [43, -2.2], [43, -2.1], [125, 1.4], [125, 1.2], [148, 1.5], [148, 1.5], [154, 1.9], [169, 1.9], [172, 1.85], [176, 1.94]]}, {"at": "q = (1/2, 3/8, 3/8)", "percent_of_zone": 6.2, "modes_as_cm-1_and_gruneisen_parameter": [[41, -1.9], [42, -2.0], [52, -1.2], [52, -1.1], [119, 1.4], [120, 1.1], [144, 1.4], [145, 1.5], [154, 2.0], [171, 1.89], [175, 1.85], [178, 1.92]]}]}, "structure": {"cell": {"a": 4.47, "c": 6.284}, "sites": [["Cd", "2g", 0, 0.5, 0.2679], ["Te", "1a", 0, 0, 0], ["Se", "1c", 0.5, 0.5, 0.5]], "relaxed_in": "r²SCAN+rVV10", "starting_structure": "a calculated one from the Materials Project"}, "ground_state": {"method": "r²SCAN+rVV10", "program": "dft", "energy_above_hull_meV_per_atom": 15, "magnetic_order": "none"}, "notes_on_the_results": {"notes": ["As a check, a set that samples the zone more coarsely (8 special wavevectors, in supercells of up to 24 atoms) gives a mean coefficient of 4.0 × 10⁻⁶/K and a mean Grüneisen parameter of 0.44, both at 300 K. Along an axis the two sets' coefficients differ by up to 1.0 × 10⁻⁶/K. Both sets were chosen by the learned potentials PET-OMAD and PET-MAD, which give 4.8 and −2.1 × 10⁻⁶/K for the mean coefficient at 300 K, on structures that the potentials relaxed and DFT didn't.", "In the coarser set of wavevectors, the Grüneisen parameters of the groups of modes differ by up to 0.03, and their mean frequencies by up to 1%.", "Modes with a negative Grüneisen parameter, which stiffen as the crystal swells, take 5.5 × 10⁻⁶/K from the mean coefficient, which is 58% of what the rest adds. In the coarser set that share is 58%. They lie at 37 cm⁻¹ on average, with 63% of their kinetic energy on Cd.", "In DFT the crystal has no imaginary mode at the wavevectors that were calculated for these numbers, near the volume that zero-point motion gives it. It is stable throughout the zone in the learned potentials PET-OMAD, PET-MAD and PET-OMat, on structures that the potentials relaxed and DFT didn't.", "A separate calculation of its harmonic spectrum, by frozen waves, found no imaginary mode at its own wavevectors."]}, "run_times": {"this_property": ["The learned potential PET-OMAD, relaxation, and quasi-harmonic phonons in supercells (4-atom unit cell): 60 s on 4 vCPUs (AMD EPYC).", "The learned potential PET-MAD, relaxation, and quasi-harmonic phonons in supercells (4-atom unit cell): 90 s on 4 vCPUs (AMD EPYC).", "The learned potential PET-OMat, relaxation, and quasi-harmonic phonons in supercells (4-atom unit cell): 95 s on 4 vCPUs (AMD EPYC).", "r²SCAN+rVV10 single point, 12 runs (4 atoms, 392 k-points): 12 to 18 s each on 4 vCPUs (AMD EPYC), summing to 2.9 min.", "r²SCAN+rVV10 single point, 604 runs: from 13 s (8 atoms, 210 k-points) to 4.8 min (32 atoms, 72 k-points) on 16 vCPUs, summing to 18 h.", "Together these used 294 vCPU-hours."]}}